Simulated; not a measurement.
{"formula": "DyRh3B", "space_group": "Pm-3m", "property": "Bader charges", "method": {"name": "r²SCAN, with Bader's analysis of the density", "program": "our DFT code", "known_error": "In our tests on ten compounds of lanthanides with 4f in the core, our DFT code's charge on the lanthanide was 0.03 to 0.08 e higher than VASP's, and no other element's differed by more."}, "notes": ["A Bader charge is not an oxidation state: in a salt it's usually smaller, and in an alloy it also counts how the atoms share the space.", "Our own script averages the atoms' charges, and gives any maximum of the density on a bond between two like atoms of a non-metal or metalloid to those atoms.", "Electrons between the atoms, as in an electride, count as an atom's unless the density has a maximum there.", "The remaining notes are on the crystal's structure and ground state.", "Dy is calculated as trivalent, with its 4f electrons held in the core, so their moment and levels are left out. Its PAW file is pslibrary's, regenerated with an added f projector that was set by agreement with VASP."], "caution": "The crystal's structure or ground state is in some doubt; see the notes after the results.", "structure": {"cell": {"a": 4.167}, "sites": [["Dy", "1a", 0, 0, 0], ["Rh", "3c", 0, 0.5, 0.5], ["B", "1b", 0.5, 0.5, 0.5]], "relaxed_in": "r²SCAN", "starting_structure": "a measured one from the Crystallography Open Database"}, "values": {"mean_charges_e": {"Dy": 1.65, "Rh": -0.53, "B": -0.06}, "mean_basin_volumes_Å3": {"Dy": 14.3, "Rh": 17.2, "B": 6.5}}, "ground_state": {"method": "r²SCAN", "program": "our DFT code", "energy_above_hull_meV_per_atom": 0, "magnetic_order_without_4f_moments": "ferromagnetic", "kind_of_order_is_decided_in_this_method": false}, "notes_on_the_results": {"notes": ["The remaining notes are on the crystal's structure and ground state.", "The magnetic order is undecided, since the lowest states are too close to rank with confidence. DFT often gives a metal weak moments, outside its 4f shells, that the real one lacks, so this one's may not be real."]}, "run_times": {"this_property": ["Our DFT code, r²SCAN single point with Bader charges (5 atoms, 1,372 k-points, spin-polarised): 26 s on 4 vCPUs (AMD EPYC)."]}}